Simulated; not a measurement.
{"formula": "Sc2Fe3Co", "space_group": "P6_3/mmc", "property": "orbital make-up of the electronic states", "method": {"name": "r²SCAN, with Löwdin's projections of the states", "program": "our DFT code", "known_error": "In our tests on 61 crystals, our DFT code and VASP agreed within 0.05 eV on a centre and 1 point on a share nine times in ten, but another choice of orbitals often changes a share by 10 to 60% of itself, and typically moves a centre by 0.1 eV, or by 0.3 for an early metal's d and 0.7 for a metal's p."}, "notes": ["Our DFT code projects the states on free atoms' orbitals, made orthogonal by Löwdin's method, and our own script averages over energy, so counts and shares are approximate.", "A shell's centre is the mean energy of the middle 80% of its filled states, over all its element's atoms, and its marks are the means around their 10% and 90% points. Its count includes its share of the bonds, so a formally empty shell has one too.", "Energies are from the Fermi level, and states are counted down to −12 eV, or −17 for Sc 3d. A shell may have gaps between its marks, so its centre is a mean and needn't be a level. Weight in a distant band can pull a mark far out, and the centre too.", "Densities of states are of both spins, and are converged to about 5%, except beside narrow peaks and in dips. Those at the Fermi level are averaged over about 0.1 eV, so beside a steep edge they take in its tail.", "The rest of the states lies in shells that aren't named, such as most elements' outer s, or in no orbital, as between the atoms. Most metals' empty p shells aren't projected on, so their neighbours' counts and shares take in part of that weight.", "The d shell of Sc is wide enough to take in part of the neighbours' states, so its weight in the filled states and at the Fermi level can be too high.", "The remaining notes are on the crystal's structure and ground state.", "r²SCAN puts the magnetic metals Cr, Fe and Co too low in energy beside many of their compounds, so one that has been made can seem unstable, most of all where that element is among its competing phases.", "r²SCAN can give a metal moments that are too large, or that the real one lacks, and can choose the wrong order."], "structure": {"cell": {"a": 4.997, "c": 8.067}, "sites": [["Sc", "4f", "1/3", "2/3", 0.062], ["Fe", "6h", 0.8329, 0.6658, 0.25], ["Co", "2a", 0, 0, 0]], "relaxed_in": "r²SCAN", "starting_structure": "a calculated one from the Alexandria database"}, "values": {"filled_shells": {"Sc 3d": {"electrons_per_atom": 2.0, "centre_eV": -1.72, "lower_mark_eV": -4.0, "upper_mark_eV": -0.4}, "Fe 3d": {"electrons_per_atom": 6.8, "centre_eV": -2.45, "lower_mark_eV": -4.1, "upper_mark_eV": -0.8}, "Co 3d": {"electrons_per_atom": 7.8, "centre_eV": -2.42, "lower_mark_eV": -4.0, "upper_mark_eV": -1.1}}, "states_at_the_fermi_level_per_eV_per_atom": 0.37, "mean_states_per_eV_per_atom_in_ranges_from_the_fermi_level": {"−1.5 to 0 eV": 1.22, "−0.3 to 0 eV": 0.38, "0 to 0.3 eV": 0.45, "0 to 1.5 eV": 0.8}, "shares_at_the_fermi_level_percent": {"Fe 3d": 40, "Sc 3d": 27, "Co 3d": 8, "the rest": 25}, "states_at_the_fermi_level_per_eV_per_atom_of_its_element": {"Sc 3d": 0.3, "Fe 3d": 0.29, "Co 3d": 0.17}}, "ground_state": {"method": "r²SCAN", "program": "our DFT code", "energy_above_hull_meV_per_atom": 22, "magnetic_order": "ferrimagnetic"}, "notes_on_the_results": {"notes": ["Within 1.5 eV of the Fermi level the density of states, per eV and atom and averaged over about 0.1 eV, is highest (1.97) at −1.45 eV. It stays above half of that from −1.93 to −0.43 eV, which reaches beyond those 1.5 eV. Within 1.5 eV of the Fermi level it is lowest (0.33) at −0.10 eV.", "The remaining notes are on the crystal's structure and ground state.", "The crystal lies 22 meV per atom above another structure of this formula, one from Alexandria in space group R-3m."]}, "run_times": {"this_property": ["Our DFT code, r²SCAN single point with density of states (12 atoms, 320 k-points, 1,800-point k-mesh for the density of states, spin-polarised): 21 s on 16 vCPUs (AMD EPYC)."]}}